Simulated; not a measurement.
{"formula": "K4U3NpO12", "space_group": "Im-3m", "property": "band gap", "method": {"name": "HSE06, without phonons or spin–orbit coupling", "program": "dft", "known_error": "We have no test on such magnets, and in our tests on four magnetic dioxides of actinides HSE06 missed the measured gap by 0.3 eV on average."}, "notes": ["HSE06 with spin–orbit coupling isn't set up here for magnets.", "Spin–orbit coupling, which is left out, splits a partly filled f shell, and may change this gap markedly.", "The remaining notes are on the crystal's structure and ground state.", "A partly filled 5f shell has several states in r²SCAN, and a calculation can end in one that is up to 0.1 eV per atom above the lowest, with another gap and another ranking of the magnetic orders.", "The ground state's moments on uranium and neptunium are the spins alone, without the orbital moments that spin–orbit coupling brings. The real moments on uranium and neptunium, and their order, may be quite different, or they may vanish.", "r²SCAN puts the filled 5f levels of neptunium too high and the empty ones too low, so the real gap may be much wider than r²SCAN's, as it was by 1.5 to 2 eV in our tests of three dioxides.", "r²SCAN+U can choose the wrong magnetic order, or give one to a crystal that really has none."], "caution": "The crystal's structure or ground state is in some doubt; see the notes after the results.", "values": {"band_gap_eV": 3.08, "gap_type": null, "least_direct_gap_eV": null, "band_gap_with_spin_orbit_eV": null, "sizes_of_the_largest_moments_within_atomic_spheres_μB": {"Np": 1.83, "U": 0.89}}, "structure": {"cell": {"a": 8.607}, "sites": [["K", "8c", 0.25, 0.25, 0.25], ["U", "6b", 0, 0.5, 0.5], ["Np", "2a", 0, 0, 0], ["O", "12d", 0.25, 0, 0.5], ["O", "12e", 0.2493, 0, 0]], "relaxed_in": "r²SCAN+U (U = 1 eV on uranium)", "starting_structure": "a calculated one from the Alexandria database"}, "ground_state": {"method": "r²SCAN+U", "program": "dft", "energy_above_hull_meV_per_atom": 10, "band_gap_eV": 1.15, "band_gap_with_spin_orbit_eV": 1.03, "magnetic_order": "antiferromagnetic"}, "notes_on_the_results": {"notes": ["Whether the gap is direct is left open, since the calculated cell, of 40 atoms, is nearly 8 copies of a smaller one, whose bands it folds together.", "The remaining notes are on the crystal's structure and ground state.", "A distortion to a lower symmetry strains the crystal by up to 0.2% and shifts atoms by up to 0.07 Å, which is averaged out in the structure that is given.", "The ground state's band edges weren't searched for again with spin–orbit coupling, so its gap with that may be too wide."]}, "run_times": {"this_property": ["HSE06 single point with band energies, 2 runs (40 atoms, 18 k-points, bands at 5 k-points, spin-polarised): 14 to 46 min each on 32 vCPUs (Intel Xeon).", "PBEsol+U single point, 2 runs (40 atoms, 4 k-points, spin-polarised): 83 to 88 s each on 4 vCPUs (Intel Xeon).", "PBEsol+U search for the lowest filling of the orbitals (40 atoms, 4 k-points, spin-polarised, light settings): 13 min on 4 vCPUs (Intel Xeon).", "HSE06 single point with band energies, with its SCF unconverged (40 atoms, 18 k-points, bands at 5 k-points, spin-polarised): 10 min on 32 vCPUs (Intel Xeon).", "Together these used 38 vCPU-hours."]}}